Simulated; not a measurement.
{"material": "amorphous Al₆₀Si₄₀ oxynitride with 8% N", "nominal_atomic_percent": {"Al": 22.77, "N": 4.96, "O": 57.08, "Si": 15.18}, "how_its_cells_were_made": "The learned potential PET-MAD-S 1.6 cooled 6 melts of about 101 atoms (starting temperature 3700 to 4300 K) at 82 to 95 K/ps, with its pressure corrected to DFT's, to 45% of their starting temperature, and then to 300 K in a few ps. VASP, in r²SCAN+rVV10 without spin, then relaxed each glass's atoms and volume at 0 K. Springs kept the hot anions from pairing. So fast a quench leaves more disorder than a real glass has, and the composition may really crystallise or unmix.", "cell": "Number 3 of 6. One cell's values scatter about the glass's.", "atoms_in_the_cell": {"Al": 23, "N": 5, "O": 59, "Si": 16}, "structure": {"method": "A learned potential's quench, last relaxed in r²SCAN+rVV10 by our DFT code.", "cubic_cell_side_angstrom": 10.798, "positions_angstrom": {"Al": [[0.57, 0.6, 2.23], [9.91, 1.96, 4.6], [5.55, 2.93, 7.33], [4.41, 2.42, 4.65], [4.49, 7.68, 10.58], [6.08, 9.96, 7.24], [8.81, 10.06, 5.85], [9.33, 5.88, 2.63], [10.63, 3.05, 1.31], [6.14, 1.29, 1.2], [0.81, 5.15, 3.79], [7.57, 1.79, 5.95], [7.69, 3.89, 1.01], [8.53, 4.25, 6.71], [0.95, 5.24, 7.21], [6.6, 10.0, 10.19], [0.93, 0.47, 10.07], [10.7, 3.05, 8.6], [4.06, 0.63, 9.56], [8.85, 1.41, 10.36], [6.41, 6.45, 1.88], [4.09, 5.36, 5.99], [4.57, 3.3, 0.5]], "N": [[1.68, 3.43, 7.64], [8.1, 6.02, 6.24], [4.34, 4.23, 7.33], [2.4, 5.81, 3.18], [0.38, 1.66, 5.88]], "O": [[9.67, 8.41, 8.52], [4.63, 1.49, 0.23], [4.87, 10.62, 6.21], [5.1, 5.65, 2.57], [2.22, 0.24, 2.28], [1.08, 4.29, 5.3], [5.34, 9.2, 0.39], [10.55, 8.41, 0.14], [7.56, 0.11, 6.86], [7.3, 3.1, 7.36], [10.05, 6.08, 4.29], [4.18, 2.04, 8.44], [9.31, 7.51, 2.17], [1.54, 5.82, 0.65], [3.54, 3.71, 1.84], [5.41, 6.44, 5.92], [8.96, 8.45, 5.26], [10.71, 7.03, 6.54], [0.61, 1.18, 8.47], [7.77, 5.27, 2.17], [5.37, 4.18, 10.01], [3.46, 7.45, 1.11], [8.72, 0.68, 4.83], [2.88, 3.96, 9.9], [9.21, 2.32, 9.0], [3.56, 8.51, 6.58], [2.54, 10.74, 9.94], [10.7, 2.06, 3.02], [5.83, 2.21, 5.66], [2.76, 10.22, 4.63], [10.57, 4.6, 2.37], [4.32, 9.48, 2.81], [9.9, 10.67, 10.07], [5.46, 10.39, 8.88], [8.73, 3.11, 5.3], [6.54, 10.7, 2.13], [2.57, 6.2, 6.74], [6.5, 6.02, 8.35], [7.23, 0.8, 10.62], [10.58, 9.92, 6.73], [2.3, 10.74, 7.07], [10.13, 4.38, 7.46], [4.4, 1.26, 3.37], [2.92, 2.22, 5.49], [0.51, 1.48, 0.66], [1.11, 7.9, 2.3], [7.9, 8.92, 10.25], [0.33, 3.77, 10.37], [8.93, 2.64, 0.95], [6.73, 8.36, 7.15], [1.51, 8.33, 8.1], [1.18, 5.8, 8.87], [6.55, 8.04, 2.47], [3.84, 7.42, 8.99], [6.24, 3.01, 1.45], [4.14, 4.24, 4.48], [7.82, 4.85, 10.37], [10.33, 10.02, 2.28], [5.92, 6.58, 0.09]], "Si": [[6.42, 5.38, 9.81], [9.32, 6.92, 5.55], [1.5, 4.92, 10.15], [10.5, 8.5, 1.78], [5.72, 9.32, 2.07], [0.06, 8.38, 7.48], [2.18, 6.8, 1.79], [6.66, 6.76, 6.89], [3.43, 10.75, 3.25], [1.58, 2.86, 6.01], [0.8, 0.49, 7.01], [2.9, 7.55, 7.7], [9.46, 9.08, 9.98], [3.39, 10.04, 6.09], [3.8, 4.85, 2.96], [3.26, 3.47, 8.33]]}}, "density": {"method": "The volume that VASP's r²SCAN+rVV10 gave after the learned potential's quench.", "known_error": "It was 4% from the measured density (root mean square) in 45 oxide glasses and dense films.", "g_per_cm3": 2.75}, "thermal_conductivity": {"method": "Calculated by the harmonic theory of Allen and Feldman, in r²SCAN+rVV10 without spin, by our plane-wave PAW DFT code. That relaxed the cell's atoms again at its volume, to 0.003 eV/Å, and found its force constants by perturbation theory, at 500 eV and Γ. They were interpolated to 4×4×4 wavevectors, with the long-ranged forces of the Born charges. A mode's diffusivity sums its couplings to the others by the heat flux, and we gave that sum's delta function a Gaussian's standard deviation of 1.5 meV, which is four spacings of the lower half of the modes. The modes have Bose–Einstein statistics, and the structure is frozen at every temperature. Anharmonicity, the long free paths of sound waves, any electrons' heat and a film's interfaces are left out.", "known_error": "It usually reads low, and it failed its check on films. For about 55 bulk oxide glasses at room temperature, it gave a median 0.8 of the measured value, and 0.65 to 1.1 for eight in ten. About a quarter of those were measured as diffusivities, which we multiplied by our own heat capacities. For 19 oxide and nitride films the median was 0.8 too, but that range was 0.5 to 1.6, and it predicted the changes between one laboratory's films no better than assuming none. In–Zn and In–Ga–Zn oxides read 0.45 to 0.75, and no oxide of Hf or Zr could be checked. Other temperatures are nearly unchecked, and the cold values can be much lower still, as Si₃N₄'s was at 100 K.", "at_300_k_w_per_m_k": 1.1, "along_x_y_and_z_at_300_k_w_per_m_k": [1.12, 1.16, 1.02], "by_temperature_w_per_m_k": {"100 K": 0.462, "150 K": 0.701, "200 K": 0.876, "250 K": 1.0, "300 K": 1.1, "400 K": 1.22, "500 K": 1.3, "600 K": 1.34}}, "dielectric_response": {"method": "Perturbation theory in r²SCAN+rVV10 by our DFT code, on a shifted 2×2×2 mesh, with the ions' part from the harmonic modes at Γ. One soft mode can dominate that part in a cell.", "known_error": "These weren't themselves checked against measurements. In 356 oxide cells both constants were a median 2% above those of a method in VASP, whose static constant erred by about 25% against measured oxides. That one was 1.6 to 1.8 times too high for five of nine films with much La or Zr, and only 0.4 to 0.6 of the four highest measured constants, those of Nb₂O₅, SrTa₂O₆, LaLuO₃ and a bismuth borate.", "electronic_dielectric_constant": 2.63, "static_dielectric_constant": 6.13, "mean_born_charges_e": {"Al": 2.72, "N": -2.04, "O": -1.74, "Si": 3.16}}, "run_times": ["r²SCAN+rVV10 relaxation, perturbation theory with a field and Allen–Feldman sums in our DFT code (103 atoms): 331 s on 16 vCPUs (AMD EPYC)."]}